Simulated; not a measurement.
{"formula": "ScCo2Sn", "space_group": "Fm-3m", "property": "Raman spectrum", "method": {"name": "harmonic modes at Γ, from force constants by displacements in r²SCAN", "program": "The DFT code, with our own scripts for the modes and their symmetries", "known_error": "In our tests on 8 metals, half of 23 measured Raman lines were met within 2.1%, but three were 13 to 15% off."}, "notes": ["The lines' areas aren't calculated.", "The magnetic order has less symmetry than the atoms, and the modes are averaged over its domains, so any splitting that it causes is left out.", "Scattering by magnons is left out.", "The k-points can move a metal's low modes far: in our tests a denser mesh raised one by half in one metal, and made a large imaginary one real in another.", "The values leave out spin–orbit coupling.", "The remaining notes are on the crystal's structure and ground state.", "r²SCAN can give a metal moments that are too large, or that the real one lacks, and can choose the wrong order."], "caution": "Some of these results are doubtful; see the notes after them.", "structure": {"cell": {"a": 6.218}, "sites": [["Sc", "4a", 0, 0, 0], ["Co", "8c", 0.25, 0.25, 0.25], ["Sn", "4b", 0.5, 0.5, 0.5]], "relaxed_in": "r²SCAN", "starting_structure": "a measured one from the Crystallography Open Database"}, "values": {"lines_allowed_by_symmetry": 1, "strongest_line_cm-1": 187, "strongest_line_percent_of_area": null, "strongest_line_efficiency_1e-9_per_cm_per_sr": null, "total_efficiency_1e-9_per_cm_per_sr": null, "lines": [{"frequency_cm-1": 187, "symmetry": "T2g", "kinetic_energy_and_motion": "Co 100%"}], "optical_modes_by_where_symmetry_allows_them": {"Raman": "T2g", "infrared": "2T1u"}}, "ground_state": {"method": "r²SCAN", "program": "dft", "energy_above_hull_meV_per_atom": 0, "magnetic_order": "antiferromagnetic"}, "notes_on_the_results": {"notes": ["In r²SCAN the crystal has no gap, so any laser would be in resonance.", "A separate calculation of its harmonic spectrum, by frozen waves, found no imaginary mode at its own wavevectors.", "The remaining notes are on the crystal's structure and ground state.", "In its magnetic order, a distortion strains the crystal by up to 2.1%, which is averaged out in the structure that is given."]}, "run_times": {"this_property": ["r²SCAN finite-difference Γ-point phonons with their ground state (8 atoms, 720 k-points, spin-polarised): 6.0 min on 16 vCPUs (AMD EPYC)."]}}